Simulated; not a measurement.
{"what": "One H atom of 5 eV hits bare Si(100), with buckled dimers (p(2×2)), after adding 10.2 Cl per nm², along the normal, as an ion from a plasma would", "aimed_at": "point 1 of an evenly scattered sequence", "series": "Other records change one of the energy, the projectile, the angle, the aim and the surface.", "method": "Born–Oppenheimer dynamics on r²SCAN forces from plane-wave PAW DFT in VASP, at a cutoff of 400 eV, with the PAW files Si_GW, H_GW and Cl_h, the Γ point, Gaussian smearing of 0.08 eV and no dipole correction. Our script moved the atoms by velocity Verlet, with a varying time step. The slab was relaxed in r²SCAN, to forces of 0.03 eV/Å, and starts at rest, with no thermal or zero-point motion. The H arrives as a neutral atom with 5 eV far from the surface, and stands for an ion that has been neutralised on its way in. It starts spin-polarised, and the total spin is free to change. The atoms at the slab's back are on weak springs, with friction and a mass of at least 16 daltons, so that they take up the shock as a deep solid would. Atoms over 6.1 Å to the side of the first contact have a weaker friction, which takes up what would have spread sideways, unless the projectile has touched them or they're off their sites. Spin-polarised states are tried as atoms come loose. They're also tried every 70 steps while a bond is broken. From 49 fs on, up to 32 more trials come every four steps while a recoil of B, C, N, O, S, Se, Mo or W that has been torn from its bonds has no moment, or has come back with a high spin (when a lower one is tried), and up to 20 of them every ten steps while a bond is broken and there's no spin. A torn recoil counts as loose. If a trial's state is lower, and the atom or group that gains the moment is loose, that gets the difference back as motion, having been pulled back by too high a state. Otherwise the difference is lost. Whatever comes clear of the slab is taken out of the cell, and its energy is corrected for the rest of its way by calculating it and the slab apart. The run ends 60 fs after the last atom had 1 eV or was on its way out, or at a limit of time or steps. It goes on for up to 510 fs after the hardest collision while a halogen, or a projectile heavier than He, is driven in and most of the energy is potential, since it may then rebound. If a bond has changed, an atom other than H is over 2 Å from its place, or the slab has gained or lost an atom, it's then relaxed with its back held, which is a sudden quench. Any fall to another spin state that VASP made by itself, between trials, counts in the total's error.", "surface": "The slab was cut from the bulk crystal, with 7 atomic layers and an H-capped back. The lowest 2 layers and their H are held. The p(2×2) buckling stands in for the real face's closely related c(4×2). The modified layer is the lowest of 11,095 structures that a search on learned potentials tried, of which r²SCAN+rVV10 in our DFT code relaxed and ranked the best. It needn't be the form that a plasma leaves. For this impact it was repeated sideways, to 2 times the area and thickened by 2.7 Å of its crystal. The cell is Si₁₄₄Cl₂₄H₃₂, over 236 Å², and 15.7 Å thick. Here only 64 atoms count as its back, and the rest are free. Before the impact, as judged by distance, 24 of the cell's 24 Cl atoms are already bonded to the host (as 14 SiCl, 2 SiCl₂ and 2 SiCl₃).", "known_errors": "This is one trajectory, and no yield or mean. The first collision changes smoothly with the aim and the energy, but what leaves and what damage stays can change wholly with a shift of a few tenths of an Å, as a real surface's vibrations would bring. The surface is undamaged, where one under a plasma is soon disordered. The electrons stay in their ground state, so an ion's neutralisation energy and any heating of the electrons are left out. Along the part of its path that lies no more than 1 Å outside the slab, Lindhard and Scharff's formula puts the projectile's loss to them at 2.6 eV (51% of its energy), which is only a rough guide for so slow an atom. The usual cells' sizes and frictions were tested with the learned potential NEP89 and a ZBL repulsion, on 780 impacts of Ar at 25 to 75 eV on 13 surfaces, against cells of about 800 to 1,500 atoms, which for the amorphous ones were wider but no deeper. The projectile's fate was the same in 97%, and the energy that it kept differed by a mean 0.4% of the impact's. Where either cell lost an atom off its top, both lost as many in about 70%. The counts of broken bonds differed by 28% of their mean. This sort of impact hasn't been checked against measurements.", "doubts": ["Some of these results are doubtful; see the notes after them."], "depths": "Depths count down from the host's top, which is the highest atom of its own elements in the slab at rest, outside any loose molecule, and are negative above that. Bonds are judged by distance.", "first_atoms_near_the_line_of_flight_in_r²SCAN": [{"atom": "Cl", "depth_Å": 0.66, "off_the_line_by_Å": 1.55, "bonded_to": "1 Si", "its_shortest_bond_Å": 2.07, "Bader_charge_e": -0.73}, {"atom": "Cl", "depth_Å": 1.95, "off_the_line_by_Å": 1.81, "bonded_to": "1 Si", "its_shortest_bond_Å": 2.07, "Bader_charge_e": -0.75}, {"atom": "Si", "depth_Å": 4.05, "off_the_line_by_Å": 0.89, "bonded_to": "4 Si", "its_shortest_bond_Å": 2.36}, {"atom": "Si", "depth_Å": 5.31, "off_the_line_by_Å": 1.6, "bonded_to": "4 Si", "its_shortest_bond_Å": 2.39}], "outcome_in_r²SCAN": "The H hasn't left by the end, when it's 8.1 Å beneath the host's top, with 1.6 eV of kinetic energy. Once relaxed it lies 8.0 Å beneath the host's top, 1.73 Å from the nearest Si. Nothing leaves within 158 fs. Once relaxed, the slab's remaining atoms are within 0.1 Å of their places, and no bond between them is broken or new.", "the_trajectory_in_r²SCAN": {"fs": 158, "steps": 400, "the_projectile's_greatest_depth_Å": 8.64, "its_closest_approaches_Å": {"Cl": 1.63, "Si": 1.1}, "greatest_kinetic_energy_of_one_of_the_slab's_atoms_eV": {"Si": {"in_the_trajectory": 0.38, "from_a_head-on_collision_of_two_free_atoms": 0.67}, "Cl": {"in_the_trajectory": 0.17, "from_a_head-on_collision_of_two_free_atoms": 0.54}}, "where_the_energy_is_at_the_end_eV": {"the_motion_of_all_that_left": 0.0, "the_motion_of_all_that_stayed": 3.4, "potential_energy": 1.13, "taken_up_by_friction": 0.17, "lost_by_the_total's_error": 0.29}, "some_steps": {"columns": ["fs", "the projectile's depth, Å", "its kinetic energy, eV", "its nearest atom, Å", "the slab's kinetic energy, eV", "the potential energy, eV"], "rows": [[0.3, -1.89, 5.03, "Cl 2.99", 0.0, -0.03], [2.3, -1.26, 5.0, "Cl 2.48", 0.0, 0.0], [4.4, -0.63, 4.87, "Cl 2.03", 0.0, 0.13], [6.5, -0.01, 4.55, "Cl 1.72", 0.0, 0.43], [8.6, 0.62, 4.35, "Cl 1.63", 0.0, 0.64], [10.8, 1.25, 4.27, "Cl 1.79", 0.01, 0.71], [13.0, 1.87, 4.44, "Cl 1.71", 0.02, 0.52], [15.1, 2.5, 5.12, "Cl 1.81", 0.02, -0.18], [30.9, 3.59, 1.16, "Si 1.10", 0.52, 3.28], [41.0, 5.8, 2.6, "Si 1.31", 0.43, 1.87], [75.3, 8.13, 2.86, "Si 2.18", 1.14, 0.86], [116.0, 4.58, 2.17, "Si 1.58", 1.86, 0.71], [156.6, 8.39, 1.32, "Si 1.43", 1.9, 1.32]]}}, "the_hardest_collision": {"about": "The step with the greatest force on the projectile, before anything had left. Its potential energy counts from the slab at rest and the projectile far away, and is a single point in each method on r²SCAN's structures. ", "fs": 30.9, "depth_Å": 3.59, "nearest_atom": "Si", "distance_Å": 1.1, "r²SCAN_force_eV_per_Å": 17.5, "the_projectile's_kinetic_energy_eV": 1.16, "potential_energy_eV": {"r²SCAN": 3.28, "r²SCAN+rVV10": 3.25, "PBEsol": 3.1, "RPBE": 3.46}, "the_methods'_spread": "0.36 eV, which is 7% of the impact's energy"}, "afterwards": {"about": "The slab was relaxed in r²SCAN to forces of 0.05 eV/Å, which can leave a few tenths of an eV of strain. The lasting energy is that of this slab over the untouched slab's and the free projectile's. The other methods' are single points on r²SCAN's structures. One k-point couples the damage to its periodic images, so each method's value includes +0.16 eV, by which a shifted 2×2 mesh changes r²SCAN's on the same structures.", "lasting_energy_eV (negative is downhill)": {"r²SCAN": -0.32, "r²SCAN+rVV10": -0.38, "PBEsol": -0.65, "RPBE": -0.09}, "methods_on_its_sign": "too near zero to tell", "net_moment_before_and_after_μB": [0.0, 1.0], "the_projectile's_place": "7.54 -2.95 -7.95"}, "starting_structure": {"about": "36 atoms at and beneath the first contact, relaxed in r²SCAN. All places are in Cartesian Å, with x and y from the aim, and z from the host's top. The line of flight crosses x = y = 0 at z = 3.02.", "cell": [[10.872, 10.872, 0.0], [-10.872, 10.872, 0.0], [0.0, 0.0, 29.7]], "r²SCAN_gap_on_these_k-points_eV": 1.4, "atoms": ["Cl 0.24 3.94 1.03", "Cl 2.74 1.81 0.64", "Cl 3.25 5.06 0.57", "Si 1.97 3.58 0.00", "Cl -0.94 1.24 -0.66", "Cl 0.06 -4.04 -1.08", "Cl -5.04 1.19 -1.07", "Cl 5.84 1.19 -1.07", "Cl -2.55 -1.71 -1.09", "Cl 4.07 -2.50 -1.21", "Cl -2.87 4.34 -1.24", "Cl 1.78 -0.35 -1.95", "Si 1.36 3.57 -2.31", "Si -0.50 2.03 -2.52", "Si 3.10 -1.69 -2.82", "Si 0.64 -4.97 -2.83", "Si 0.64 5.90 -2.83", "Si -2.72 -0.93 -2.99", "Si -4.56 0.63 -3.00", "Si -2.21 3.56 -3.03", "Cl -4.46 -3.97 -3.03", "Si -0.88 0.11 -4.05", "Si 1.77 -3.18 -4.06", "Si 4.52 -0.34 -4.17", "Si -1.02 5.17 -4.27", "Si -3.75 2.41 -4.30", "Si -3.49 -2.71 -4.34", "Si 2.30 3.06 -4.39", "Si 0.44 -1.54 -5.31", "Si 3.22 1.15 -5.47", "Si -2.24 -4.22 -5.61", "Si -2.27 1.17 -5.64", "Si 0.45 3.90 -5.65", "Si 1.80 -0.23 -6.77", "Si -0.86 -2.84 -6.88", "Si -0.89 2.51 -6.97"]}, "notes_on_the_results": {"doubts": ["The run reached its limit of steps at 158 fs, while an atom was still fast or loose or might rebound, so more might yet have happened."]}, "run_times": ["r²SCAN relaxation in VASP (200 atoms): 1,520 s on 32 vCPUs (AMD EPYC).", "single points of a free atom or molecule in VASP, in several spin states (r²SCAN) (1 atoms): 30 s on 16 vCPUs (AMD EPYC).", "a leg of a r²SCAN trajectory in VASP, 11 runs (201 atoms): 6,870 to 7,657 s each on 32 vCPUs (AMD EPYC, Intel Xeon).", "single points in VASP (r²SCAN, r²SCAN+rVV10, PBEsol, RPBE), 3 runs (200 to 201 atoms): 760 to 1,413 s each on 32 vCPUs (AMD EPYC).", "single points of a free atom or molecule in VASP, in several spin states (r²SCAN, r²SCAN+rVV10, PBEsol, RPBE) (1 atoms): 65 s on 16 vCPUs (AMD EPYC).", "r²SCAN relaxation in VASP, after an impact (201 atoms): 2,690 s on 32 vCPUs (AMD EPYC).", "single point in VASP (r²SCAN), 2 runs (200 to 201 atoms): 723 to 1,305 s each on 32 vCPUs (AMD EPYC, Intel Xeon).", "r²SCAN single point in VASP, with Bader's charges by critic2 (200 atoms): 354 s on 32 vCPUs (Intel Xeon)."]}